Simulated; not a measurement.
{"formula": "Na2Mn3Br6Cl2", "space_group": "R-3m", "property": "Bader charges", "method": {"name": "r²SCAN+U+rVV10 (U = 1.7 eV on Mn), with Bader's analysis of the density", "program": "our DFT code", "known_error": "In our tests on over 100 crystals, our DFT code's and VASP's mean charges of an element differed by 0.01 e in the median, and by about 0.3 e at most, in perchlorates, where our DFT code's match a calculation with all the electrons."}, "notes": ["A Bader charge is not an oxidation state: in a salt it's usually smaller, and in an alloy it also counts how the atoms share the space.", "Our own script averages the atoms' charges, and gives any maximum of the density on a bond between two like atoms of a non-metal or metalloid to those atoms.", "The remaining notes are on the crystal's structure and ground state.", "In our tests on five chlorides and bromides, the gap in r²SCAN with a U was up to 1.5 eV too narrow.", "r²SCAN+U+rVV10 can choose the wrong magnetic order, or give one to a crystal that really has none."], "caution": "The crystal's structure or ground state is in some doubt; see the notes after the results.", "structure": {"cell": {"a": 7.677, "c": 20.893}, "sites": [["Na", "6c", 0, 0, 0.3363], ["Mn", "9d", 0.5, 0, 0.5], ["Br", "18h", 0.1635, 0.8365, 0.2407], ["Cl", "6c", 0, 0, 0.103]], "relaxed_in": "r²SCAN+U+rVV10 (U = 1.7 eV on Mn)", "starting_structure": "a calculated one, made by putting other elements into a structure from the Materials Project or the Crystallography Open Database and relaxing it with the learned potential PET-OMat"}, "values": {"mean_charges_e": {"Na": 0.88, "Mn": 1.4, "Br": -0.74, "Cl": -0.75}, "mean_basin_volumes_Å3": {"Na": 9.9, "Mn": 12.0, "Br": 36.9, "Cl": 31.0}}, "ground_state": {"method": "r²SCAN+U+rVV10", "program": "our DFT code", "energy_above_hull_meV_per_atom": 30, "magnetic_order": "antiferromagnetic", "kind_of_order_is_decided_in_this_method": false}, "notes_on_the_results": {"notes": ["The basins leave out 5% of the cell, where the density is under 0.001 electrons per bohr³.", "The remaining notes are on the crystal's structure and ground state.", "The magnetic order is undecided, since the lowest states are too close to rank with confidence.", "The gap depends on the order: in r²SCAN+U+rVV10 and on the same k-points, another state, with a net moment of 15.0 μB per formula unit, has a gap that is 0.09 eV narrower."]}, "run_times": {"this_property": ["Our DFT code, r²SCAN+U+rVV10 single point with Bader charges (26 atoms, 64 k-points, spin-polarised): 32 s on 16 vCPUs (Intel Xeon)."]}}